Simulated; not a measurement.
{"formula": "YTaO4", "space_group": "P2/c", "property": "relaxed structure and ground state", "method": {"name": "r²SCAN0", "program": "dft", "in_general": "The crystal is relaxed with density functional theory in a plane-wave PAW code, using r²SCAN0, a hybrid of r²SCAN with a quarter of exact exchange, with spin. DFT starts from a learned potential's guess (PET-MAD or PET-OMat) where that lies near the starting structure, and from the starting structure too where the guess goes far. A few collinear magnetic orders are tried wherever a moment survives, and the relaxation keeps the starting symmetry unless such an order lowers it. All this is at 0 K, for perfectly ordered crystals, without zero-point energy, spin–orbit coupling, a Hubbard U or long-range dispersion forces. Here r²SCAN relaxes each crystal first and searches its magnetic orders. r²SCAN0 then relaxes it again on a coarser k-mesh, and its energy is corrected to the usual mesh by the change that r²SCAN shows between the two. In HSE06, where we tested it, that leaves an error of about 2 meV per atom in an insulator, and up to 20 in a metal. Where both functionals give a crystal no moments and a gap of over 0.15 eV, and r²SCAN shows that the coarser mesh displaces its structure, that is corrected in the same way."}, "values": {"volume_Å3_per_atom": 12.11, "density_g_per_cm3": 7.63, "formation_energy_eV_per_atom": -3.615, "band_gap_eV": 6.89, "least_direct_gap_eV": 7.32, "magnetic_order": "none"}, "structure": {"cell": {"a": 5.095, "b": 5.435, "c": 5.28, "beta": 96.45}, "sites": [["Y", "2e", 0, 0.233, 0.25], ["Ta", "2f", 0.5, 0.6941, 0.25], ["O", "4g", 0.2515, 0.0851, 0.5998], ["O", "4g", 0.2696, 0.4364, 0.9941]], "relaxed_in": "r²SCAN0", "starting_structure": "a measured one from the Crystallography Open Database", "before_relaxation": {"space_group": "P2/c", "cell": {"a": 5.111, "b": 5.451, "c": 5.298, "beta": 96.45}, "sites": [["Y", "2e", 0, 0.2342, 0.25], ["Ta", "2f", 0.5, 0.6944, 0.25], ["O", "4g", 0.252, 0.084, 0.602], ["O", "4g", 0.268, 0.434, 0.989]]}}, "measured": ["Measured at an unlisted temperature: a = 5.111 Å, b = 5.451 Å, c = 5.298 Å and β = 96.45° (Brixner and Chen, Journal of the Electrochemical Society 130, 2435, 1983; COD 1535553). The relaxed volume is 0.9% smaller. In the measured cell, the relaxed fractional coordinates put every atom within 0.03 Å of its measured place."], "notes_on_the_results": {"notes": ["Relaxed YTaO₄: space group P2/c, 12 atoms in the primitive cell, 12.11 Å³ per atom, 7.63 g/cm³", "Neighbours: Y has 8 O at 2.27 to 2.53 Å. Ta has 6 O (2 at 1.86, 2 at 1.97 and 2 at 2.19 Å). O1 has 1 Ta at 1.86 Å and 2 Y at 2.27 and 2.34 Å. O2 has 2 Ta at 1.97 and 2.19 Å and 2 Y at 2.31 and 2.53 Å. The shortest Ta–Ta distance is 3.38 Å, Y–Ta 3.48 Å and Y–Y 3.66 Å.", "Formation energy: −3.615 eV per atom, from hcp Y (space group P6_3/mmc, antiferromagnetic in the lowest state that our search found in r²SCAN0, unlike the real metal), bcc Ta (space group Im-3m) and O₂ molecules.", "Magnetism: no moments.", "r²SCAN had relaxed the crystal to 12.27 Å³ per atom.", "Band gap (r²SCAN0): 6.89 eV, indirect, from Γ to a point near k = (0.34, 0.5, 0.36). The least direct gap is 7.32 eV, at a point near k = (0.26, 0.3, 0.3). On this structure r²SCAN's gap is 4.66 eV, and its least direct gap is 5.06 eV. Here k is in the reciprocal axes of the conventional cell."]}, "run_times": {"this_calculation": ["r²SCAN single point, 4 runs (12 atoms): from 5 s (3×3×3 k-mesh) to 17 s (280 k-points) on 4 vCPUs, summing to 46 s.", "r²SCAN relaxation (12 atoms, 72 k-points, 6 steps): 18 s on 4 vCPUs (Intel Xeon).", "r²SCAN0 relaxation (12 atoms, 3×3×3 k-mesh, 7 steps): 28 s on 16 vCPUs (AMD EPYC).", "r²SCAN single point with band energies (12 atoms, 72 k-points, bands at 148 k-points): 10 s on 16 vCPUs (Intel Xeon).", "r²SCAN single point with band energies, 2 runs (12 atoms, 72 k-points): 8 s (bands at 39 k-points) and 9 s (bands at 44 k-points) on 4 vCPUs (AMD EPYC).", "r²SCAN0 single point with band energies (12 atoms, 40 k-points, bands at 4 k-points): 16 s on 16 vCPUs (AMD EPYC).", "Together these used 20 vCPU-minutes."]}}